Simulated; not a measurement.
{"formula": "EuPt2", "space_group": "Fd-3m", "property": "magnetic ground state among collinear orders", "method": {"name": "r²SCAN", "program": "dft", "known_error": "On compounds whose moments are Eu's in our tests, it told rightly whether a magnet has a net moment or is an antiferromagnet in 40 of 65, gave a net moment to 25 of the 51 antiferromagnets, and gave moments to all 6 that have no magnetic order. Its competing phases and elements may have used one too. Put on one zero, their energies agreed within 0.13 meV per atom in nine of ten, but about one magnetic run in fifty ended in another state."}, "notes": ["The moments are spins alone, and a site's is that within a sphere whose radius is about 0.4 of its atom's shortest bond.", "The values with spin–orbit coupling rest on a further run, with no atom moved and the spins started along c. All the others leave it out.", "The polarisation is averaged over about 0.1 eV.", "Eu's filled 4f levels lie too high, and can add states of one spin at the Fermi level, so the polarisation may be far too large.", "r²SCAN puts Eu's filled 4f levels too high, which narrows the gap of a compound of divalent Eu or closes it, and its volume can be 5% too small.", "r²SCAN can choose the wrong magnetic order in a metal."], "caution": "Some of these results are doubtful; see the notes after them.", "structure": {"origin_choice": 2, "cell": {"a": 7.744}, "sites": [["Eu", "8a", 0.125, 0.125, 0.125], ["Pt", "16d", 0.5, 0.5, 0.5]], "relaxed_in": "r²SCAN", "starting_structure": "a measured one from the Crystallography Open Database"}, "values": {"magnetic_order": "ferromagnetic", "kind_of_order_is_decided_in_this_method": true, "net_moment_μB_per_formula_unit": 7.03, "magnetisation_T": 1.41, "site_moments_μB": {"Eu": 6.82, "Pt": -0.04}, "spin_polarisation_at_fermi_level_percent": 37, "with_spin_orbit": {"sizes_of_spin_moments_μB": {"Eu": 6.75}, "net_spin_moment_μB_per_formula_unit": 6.89}, "without_it_on_the_same_k_points": {"sizes_of_spin_moments_μB": {"Eu": 6.81}, "net_spin_moment_μB_per_formula_unit": 6.96}, "list_of_orders": [{"order": "parallel spins", "energy_meV_per_magnetic_atom": 0}, {"order": "spins opposed in 1/4 of the Eu–Eu pairs at 3.35 Å and 7/12 at 6.42 Å", "energy_meV_per_magnetic_atom": 26}, {"order": "spins opposed in 1/4 of the Eu–Eu pairs at 3.35 Å and 3/4 at 6.42 Å", "energy_meV_per_magnetic_atom": 29}, {"order": "spins opposed in 3/4 of the Eu–Eu pairs at 3.35 Å and 1/4 at 6.42 Å", "energy_meV_per_magnetic_atom": 35}, {"order": "spins opposed in all of the Eu–Eu pairs at 3.35 Å and all at 6.42 Å", "energy_meV_per_magnetic_atom": 52}]}, "measured": ["The measured magnetic order is ferromagnetic, by magnetisation measurements, on a single crystal, at low temperature (Nakamura et al., Journal of the Physical Society of Japan, 2016).", "The measured net moment is 7 μB per formula unit, by magnetisation measurements, on a single crystal (Nakamura et al., Journal of the Physical Society of Japan, 2016).", "A real order can be non-collinear, or repeat over a longer distance than any of the few arrangements that are calculated.", "A measured moment includes the orbital part, which a calculation without spin–orbit coupling leaves out.", "Measured: net moment 2.33 μB/atom (by magnetisation measurements, on a single crystal).", "Measured: ordered moment 7 μB (single crystal, for Eu, magnetization)."], "ground_state": {"method": "r²SCAN", "program": "dft", "energy_above_hull_meV_per_atom": 0}, "notes_on_the_results": {"notes": ["By their coarse meshes of k-points, the list's energies can be several meV off.", "This is the lowest state found from six collinear starts. The list's distances and energies, per Eu, are from rougher runs with fewer k-points, on the structure relaxed from parallel spins. With the two compared states relaxed and with the full k-points, the best other state of short period lies 29 meV per Eu higher. An order that turns over less often, as with two layers up and two down, lies closer to parallel spins, at +26 meV per Eu in the rougher runs, but isn't counted as the best other state. The list leaves out further states, from +36 up.", "Spin–orbit coupling takes the ground state's density of states at the Fermi level from 1.00 to 1.24 per eV per atom. So large a change may come from a sharp peak, and is then unreliable."]}}